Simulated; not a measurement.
{"formula": "Zn2SiTe4", "space_group": "I-42m", "property": "Seebeck coefficient against doping and temperature", "of": {"carriers": "holes"}, "method": {"name": "Boltzmann equation at a constant relaxation time, on r²SCAN's bands with spin–orbit coupling and without rVV10", "program": "The DFT code and BoltzTraP2 26.3.1", "known_error": "In our only tests with gaps over 1 eV in r²SCAN, on three oxides and TiCoSb, whose gaps reach 2.2 eV, it fell short of all 14 measured coefficients, typically by a third."}, "notes": ["BoltzTraP2 interpolated the bands from 208 k-points that symmetry leaves distinct, and misses further points near the edges by about 1 meV.", "Each mass is that of one parabolic band with as many holes and the same conductivity or Seebeck coefficient.", "The values without an axis are for grains of all orientations side by side.", "While one sign of carrier conducts, the coefficient depends on how the relaxation time changes with energy, and not on its length. The second set of values has scattering in proportion to the density of states, which in doped crystals missed measurements by more, nearly always falling short, and sometimes had the wrong sign.", "The highest power factor is sought among the dopings of 10¹⁷ to 10²¹ per cm³ that give the coefficient the carriers' own sign, and leave the Fermi level within 0.5 eV of the gap.", "Doping only moves the Fermi level in the static crystal's bands, which is crude at 10²¹ per cm³. Phonon drag and polarons are left out, and whether the crystal can be so doped or so heated isn't calculated.", "The remaining notes are on the crystal's structure and ground state.", "The gap in r²SCAN+rVV10 is typically 20 to 30% too narrow, by our tests.", "With spin–orbit coupling a gap in r²SCAN+rVV10 is usually too narrow, so it needn't be nearer the real one than the gap without."], "values": {"net_doping_per_cm3": [1e+18, 1e+19, 1e+20, 1e+21], "seebeck_coefficient_microvolt_per_K": {"300 K": [527, 331, 152, 47], "600 K": [626, 428, 238, 92], "900 K": [685, 488, 294, 126]}, "seebeck_coefficient_with_scattering_by_density_of_states_microvolt_per_K": {"300 K": [460, 268, 104, 10], "600 K": [558, 361, 174, 28], "900 K": [609, 415, 222, 56]}, "seebeck_coefficient_by_axis_microvolt_per_K": {"a": {"300 K": [527, 331, 152, 45], "600 K": [624, 427, 236, 86], "900 K": [680, 484, 289, 118]}, "c": {"300 K": [527, 331, 152, 51], "600 K": [628, 431, 241, 102], "900 K": [694, 497, 304, 141]}}, "conductivity_over_relaxation_time_1e18_per_ohm_m_s": {"300 K": [0.039, 0.39, 3.9, 33], "600 K": [0.037, 0.37, 3.7, 31], "900 K": [0.033, 0.33, 3.3, 27]}, "conductivity_over_relaxation_time_by_axis_1e18_per_ohm_m_s": {"a": {"300 K": [0.04, 0.4, 3.9, 33], "600 K": [0.037, 0.37, 3.7, 30], "900 K": [0.033, 0.33, 3.2, 26]}, "c": {"300 K": [0.039, 0.39, 3.9, 34], "600 K": [0.037, 0.37, 3.7, 32], "900 K": [0.034, 0.34, 3.4, 30]}}, "undoped_seebeck_coefficient_microvolt_per_K": {"900 K": -6}, "undoped_seebeck_coefficient_with_scattering_by_density_of_states_microvolt_per_K": {"900 K": -418}, "undoped_seebeck_coefficient_by_axis_microvolt_per_K": {"a": {"900 K": -39}, "c": {"900 K": 63}}, "undoped_conductivity_over_relaxation_time_1e18_per_ohm_m_s": {"900 K": 0.0019}, "undoped_conductivity_over_relaxation_time_by_axis_1e18_per_ohm_m_s": {"a": {"900 K": 0.0019}, "c": {"900 K": 0.0018}}, "undoped_carriers_of_each_sign_per_cm3": {"900 K": 2.7e+16}, "fermi_level_below_the_valence_band_top_eV": {"300 K": [-0.09, -0.02, 0.06, 0.25], "600 K": [-0.24, -0.12, 0.02, 0.23], "900 K": [-0.42, -0.24, -0.05, 0.19]}, "conductivity_mass_in_electron_masses": {"300 K": [0.71, 0.71, 0.72, 0.85], "600 K": [0.76, 0.76, 0.77, 0.92], "900 K": [0.85, 0.85, 0.86, 1.0]}, "seebeck_mass_in_electron_masses": {"300 K": [1.3, 1.3, 1.3, 1.6], "600 K": [1.4, 1.4, 1.4, 1.6], "900 K": [1.5, 1.5, 1.5, 1.6]}, "highest_power_factor_over_relaxation_time_1e10_W_per_m_K2_s": {"300 K": 9.2, "600 K": 27, "900 K": 45}, "doping_at_that_power_factor_per_cm3": {"300 K": 1e+20, "600 K": 5e+20, "900 K": 7e+20}, "seebeck_coefficient_at_that_power_factor_microvolt_per_K": {"300 K": 127, "600 K": 126, "900 K": 150}, "gap_of_these_bands_eV": 1.32}, "structure": {"cell": {"a": 6.09, "c": 11.241}, "sites": [["Zn", "4d", 0, 0.5, 0.25], ["Si", "2a", 0, 0, 0], ["Te", "8i", 0.2474, 0.2474, 0.3856]], "relaxed_in": "r²SCAN+rVV10", "starting_structure": "a calculated one, made by putting other elements into a structure from the Materials Project or the Crystallography Open Database and relaxing it with the learned potential PET-OMat"}, "ground_state": {"method": "r²SCAN+rVV10", "program": "dft", "energy_above_hull_meV_per_atom": 13, "magnetic_order": "none"}, "notes_on_the_results": {"notes": ["The bands have a gap of 1.32 eV, against a gap of 1.57 eV without spin–orbit coupling.", "Within 0.3 eV of their top, the valence bands have maxima at Γ (one valley), at Γ (one valley, 0.02 eV lower) and at the zone-boundary point k = (0.5, 0.5, 0) (2 valleys, in one spin–orbit branch, 0.30 eV lower). Here k is in the reciprocal axes of the conventional cell. Valleys with a barrier of under 15 meV between them count as one. Where the coupling parts the spins, a valley that is named for a point may lie beside it.", "The undoped values hang on the gap, and the coefficient above all on the assumption that electrons and holes have the same relaxation time. At 900 K they hold only for a perfect crystal, since a real one's defects can outnumber so few carriers. At 300 and 600 K the gap is too wide for the sums to give them."]}, "run_times": {"this_property": ["r²SCAN single point, 2 runs (7 atoms): 8 s (75 k-points) and 15 s (200 k-points) on 4 vCPUs (AMD EPYC).", "r²SCAN single point with band energies, 3 runs (7 atoms, 75 k-points): from 13 s (bands at 38 k-points) to 18 s (bands at 49 k-points) on 4 vCPUs (AMD EPYC), summing to 44 s.", "r²SCAN+SOC single point with band energies, 3 runs (7 atoms, 75 k-points): from 10 s (bands at 27 k-points) to 29 s (bands at 119 k-points) on 16 vCPUs (AMD EPYC), summing to 63 s.", "r²SCAN+SOC single point with band energies (7 atoms, 75 k-points, bands at 8 k-points): 23 s on 4 vCPUs (AMD EPYC).", "BoltzTraP2, band interpolation and Boltzmann transport (7 atoms, 16 bands, 208 irreducible k-points): 10 s on 4 vCPUs (Intel Xeon).", "BoltzTraP2, band interpolation and search for valleys (7 atoms, 16 bands, 208 irreducible k-points): 8 s on 4 vCPUs (Intel Xeon).", "Together these used 24 vCPU-minutes."]}}